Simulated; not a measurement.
{"formula": "Tl3BSe3", "space_group": "P2_1/m", "property": "point defect", "of": {"defect": "Tl on Se's site", "site": ["Se", "2e", 0.3106, 0.25, 0.5519]}, "method": {"name": "HSE06 supercell at one k-point, with the atoms held where r²SCAN+rVV10 left them after a search in PBEsol, and corrected for its size", "program": "VASP 6.6.1, with our DFT code for the band gap and the permittivities, our DFT code for the step to the valence-band top, and pydefect 0.10.1 for the correction", "known_error": "This sort of defect wasn't checked systematically, but donors' levels deeper than 0.1 eV were 0.3 eV from measured ones on average, and anion vacancies' 0.5 eV. Any check of this hybrid's levels against measurement, here or in the notes, used r²SCAN's step from the supercell's highest filled level to the valence-band top. None was repeated with the hybrid's own step, which is used here. That step is calculated in our DFT code, and is taken to be the same in VASP."}, "notes": ["Charges from +3 to −3 were calculated, in a supercell of 56 atoms whose images lie 12.2 Å apart. There, at one mean-value k-point, away from Γ, VASP relaxed 21 defect structures with PBEsol, and then, with r²SCAN+rVV10, the best at each charge that the defect held. A relaxation stops, often at its first step in the second functional, once it is predicted to gain under 4 meV more in the first or 8 meV in the second, and that gain is counted. One that runs out of steps may have up to 50 meV left. The size correction (after Kumagai and Oba) uses a static permittivity of 22 to 32 by axis. Of two sites it is on the one that is lowest at a charge of −3, by 0.26 eV in PBEsol. Its other charges were started only there, and on another site its levels may differ.", "The remaining notes are on the crystal's structure and ground state.", "Without spin–orbit coupling, a narrow gap in r²SCAN+rVV10 of a compound of Sb, Te, Hg or Tl can be too wide as well as too narrow.", "With spin–orbit coupling a gap in r²SCAN+rVV10 is usually too narrow, so it needn't be nearer the real one than the gap without."], "caution": "Some of these results are doubtful; see the notes after them.", "values": {"host_band_gap_eV": 1.23, "stable_charges": null, "transition_levels": [{"charges": "+3/+1", "above_valence_band_eV": 0.51, "below_conduction_band_eV": 0.72}, {"charges": "+1/-1", "above_valence_band_eV": null, "below_conduction_band_eV": null}]}, "structure": {"cell": {"a": 5.546, "b": 10.098, "c": 6.832, "beta": 97.01}, "sites": [["Tl", "2e", 0.1921, 0.25, 0.0201], ["Tl", "4f", 0.2679, 0.5571, 0.6672], ["B", "2e", 0.6071, 0.25, 0.7389], ["Se", "2e", 0.3106, 0.25, 0.5519], ["Se", "4f", 0.2456, 0.5822, 0.1669]], "relaxed_in": "r²SCAN+rVV10", "starting_structure": "a measured one from the Crystallography Open Database"}, "ground_state": {"method": "r²SCAN+rVV10", "program": "our DFT code", "energy_above_hull_meV_per_atom": 0, "magnetic_order": "none"}, "notes_on_the_results": {"notes": ["VASP then ran HSE06 on five of the defect's structures and on the perfect cell, with the atoms held. Those are the states that were stable in r²SCAN or might become so, and the hybrid hasn't tested any other charge. The valence-band top is the perfect cell's highest level, moved by HSE06's own step from its k-point to the true top, and the gap of 1.2 eV is HSE06's by our DFT code. These values leave out spin–orbit coupling, which narrows the ground state's gap by 0.14 eV. The step from the perfect cell's highest filled level to the valence-band top is 0.36 eV, by two HSE06 runs in our DFT code on r²SCAN+rVV10's structures: the perfect supercell at its one k-point, and the crystal's own cell on a k-mesh. Having only one k-point shifts that level, usually downwards through the exact exchange, and counting the step from it cancels that error.", "A carrier is widely spread in the hybrid. In so small a cell its exchange with itself and the size correction then make its level too deep, so that isn't settled.", "As the Fermi level rises through the gap, the defect's charge seems to go from +3 to +1, then −1. (+3/+1) lies 0.51 eV above the valence-band top and 0.72 eV below the conduction-band bottom. It takes more than one electron at once, but there the charge +2 lies 0.10 eV higher, so near that a negative U isn't shown. (+1/−1) isn't settled, and came out 1.11 eV above the valence-band top and 0.12 eV below the conduction-band bottom. It takes more than one electron at once, but there the charge 0 lies 0.02 eV higher, so near that a negative U isn't shown.", "Counting from the valence-band top, the study from r²SCAN+rVV10's energies, in the same gap, has (+3/+1) at 0.46 eV; (+1/0) at 1.14 eV.", "At a charge of −1, it has 1 B at 2.34 Å and 1 Tl at 3.13 Å, where Se had 1 B at 1.96 Å, and lies 0.7 Å off the site. At a charge of +1, it has 2 B at 2.50 to 3.35 Å and 3 Tl at 3.48 Å, where Se had 1 B at 1.96 Å and 1 Tl at 3.34 Å, and lies 0.8 Å off the site. At a charge of +3, it has 2 B at 3.22 to 3.29 Å, 4 Se at 3.31 to 3.75 Å and 8 Tl at 3.45 to 4.25 Å, where Se had 1 B at 1.96 Å, 6 Tl at 3.22 to 3.61 Å and 2 Se at 3.39 Å, and lies 0.8 Å off the site.", "At a charge of −1 a carrier has a wide orbital, which in so small a cell gains up to 0.09 eV too much by exchange with itself, so it may be bound that much less.", "No charge more positive than +3 was calculated, though it may reach one, so a level may be missing. Only the nearest neighbours are listed, so longer bonds may be left out."]}, "run_times": {"this_property": ["Our DFT code, r²SCAN single point (14 atoms, 24 k-points): 13 s on 4 vCPUs (AMD EPYC).", "Our DFT code, r²SCAN single point (14 atoms, 108 k-points): 11 s on 16 vCPUs (AMD EPYC).", "Our DFT code, r²SCAN single point with band energies, 3 runs (14 atoms, 24 k-points): from 10 s (bands at 57 k-points) to 13 s (bands at 78 k-points) on 16 vCPUs (AMD EPYC), summing to 33 s.", "Our DFT code, HSE06 single point with band energies (14 atoms, 40 k-points, bands at 5 k-points): 4.2 min on 16 vCPUs (AMD EPYC).", "Our DFT code, r²SCAN single point with band energies (14 atoms, 72 k-points, bands at 4 k-points): 17 s on 4 vCPUs (AMD EPYC).", "Our DFT code, r²SCAN DFPT Γ-point phonons, permittivity and Born charges with their ground state (14 atoms, 60 k-points, further k-points of its own for the field's response): 2.7 min on 16 vCPUs (AMD EPYC).", "pydefect, finite-size charge corrections, 26 runs: 2 to 3 s each on 4 vCPUs, summing to 56 s.", "Our DFT code, HSE06 single point of the perfect supercell for the step to the valence-band top (56 atoms, 1 k-point): 49 s on 16 vCPUs (Intel Xeon).", "Our DFT code, HSE06 single point with band edges for the step to the valence-band top (14 atoms, 60 k-points): 72 s on 16 vCPUs (Intel Xeon).", "Its runs, timed or not, include those on the perfect crystal, and the semilocal search for the defect's structures."]}}